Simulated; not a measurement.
{"formula": "SrGeV2O8", "space_group": "P-3", "property": "elastic stiffness", "method": {"name": "r²SCAN, from the stresses under strains of about 1% with the atoms relaxed, at 0 K", "program": "dft", "known_error": "In our tests of r²SCAN on semiconductors and insulators without moments, the bulk modulus was typically 6% from the measured one (167 crystals), and the shear modulus 4%, mostly too high (57)."}, "notes": ["The constants are the independent ones, in Voigt's notation, with x along a and y in the plane of a and b.", "The first three moduli are a polycrystal's, as Hill's means of Reuss's and Voigt's bounds, and they give the sound speeds and the Debye temperature. The hydrostatic bulk modulus is a single crystal's, in the limit of zero pressure. The minimum conductivity is Cahill's estimate of what vibrations alone would carry in the same solid fully disordered, at high temperature, and isn't the crystal's.", "An elastically stable crystal can still have unstable vibrations.", "The remaining notes are on the crystal's structure and ground state.", "In our tests on thirteen oxides of pentavalent V, the gap in r²SCAN was from 13% narrower than the measured one to 30% wider, and more often wider."], "caution": "Some of these results are doubtful; see the notes after them.", "values": {"bulk_modulus_GPa": 37.5, "shear_modulus_GPa": 34.7, "young_modulus_GPa": 79.5, "poisson_ratio": 0.15, "elastically_stable": true, "elastic_constants_GPa": {"C11": 73.0, "C12": -9.0, "C13": 38.1, "C33": 112, "C44": 43.7, "C14": 9.7, "C15": 3.5}, "density_g_per_cm3": 3.98, "hydrostatic_bulk_modulus_GPa": 31.5, "bulk_modulus_bounds_GPa": [31.5, 43.6], "shear_modulus_bounds_GPa": [30.9, 38.4], "universal_anisotropy_index": 1.6, "bulk_over_shear_modulus": 1.08, "young_moduli_along_x_y_z_GPa": [51.0, 51.0, 66.9], "linear_compressibilities_along_x_y_z_per_TPa": [17.3, 17.3, -2.85], "longitudinal_sound_speed_km_per_s": 4.59, "transverse_sound_speed_km_per_s": 2.95, "mean_sound_speed_km_per_s": 3.24, "debye_temperature_K": 405, "minimum_lattice_thermal_conductivity_W_per_m_K": 1.0}, "structure": {"cell": {"a": 5.257, "c": 6.795}, "sites": [["Sr", "1a", 0, 0, 0], ["Ge", "1b", 0, 0, 0.5], ["V", "2d", "1/3", "2/3", 0.2613], ["O", "2d", "1/3", "2/3", 0.0199], ["O", "6g", 0.0802, 0.3123, 0.3315]], "relaxed_in": "r²SCAN", "starting_structure": "a calculated one from the Alexandria database"}, "ground_state": {"method": "r²SCAN", "program": "dft", "energy_above_hull_meV_per_atom": 27, "magnetic_order": "none"}, "notes_on_the_results": {"notes": ["The crystal is so anisotropic that its polycrystal's bulk modulus, and what follows from that, is only a rough guide.", "The remaining notes are on the crystal's structure and ground state.", "The crystal lies 27 meV per atom above another structure of this formula, one built by analogy with a form of SrGeP₂O₈, in space group C2/c."]}, "run_times": {"this_property": ["r²SCAN relaxation in a fixed cell for the elastic constants, 5 runs (12 atoms, 150 k-points): from 5 s (1 step) to 17 s (6 steps) on 16 vCPUs (AMD EPYC), summing to 68 s."]}}